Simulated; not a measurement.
{"formula": "Mo2B", "space_group": "I4/mcm", "property": "optical response and colour of a metal", "method": {"name": "r²SCAN", "program": "dft", "known_error": "In our tests on 21 metals, its reflectance near 633 nm missed the measured one by 4 percentage points in the median, but by 19 to 28 in copper, TiN and AuAl₂, and in an earlier test by 38 in VN."}, "notes": ["The spectrum is that of independent particles, without local fields or spin–orbit coupling. The free electrons' damping isn't calculated, but taken as 0.1 eV. The transitions between bands are smeared by 0.1 eV, and their lifetimes, which would smooth peaks and dips, are left out.", "A reflectance is a flat surface's at normal incidence, and the colour is that of its mirror reflection in daylight. They and ε are means over polarisations. The film is free-standing and has that mean ε, and the sunlight is AM1.5G. The sphere is far smaller than the wavelength, and a value for a range is a mean over photon energy. The dip is the lowest clear local minimum from 390 to 750 nm, and its place is only rough.", "The lowest plasmon is taken as the first energy at which ε₁ rises through zero with an ε₂ under 2, or under 5 if that zero is sharp."], "caution": "The crystal's structure or ground state is in some doubt; see the notes after the results.", "structure": {"cell": {"a": 5.539, "c": 4.748}, "sites": [["Mo", "8h", 0.1695, 0.6695, 0], ["B", "4a", 0, 0, 0.25]], "relaxed_in": "r²SCAN", "starting_structure": "a measured one from the Crystallography Open Database"}, "values": {"unscreened_plasma_energy_of_free_electrons_eV": 5.83, "least_unscreened_plasma_energy_over_polarisations_eV": 5.57, "polarisation_of_plasmon_and_onset": "along c", "lowest_plasmon_eV": null, "interband_onset_eV": null, "reflectance_percent": {"450 nm": 52, "550 nm": 56, "633 nm": 55, "650 nm": 55}, "permittivity_at_633_nm": {"ε1": 7.3, "ε2": 27}, "dip_in_reflectance": {"wavelength_nm": 440, "reflectance_percent": 52}, "interband_ε2": {"0.5 eV": 58, "0.75 eV": 31, "1 eV": 27, "1.25 eV": 29, "1.5 eV": 26, "2 eV": 27, "3 eV": 22, "5 eV": 15}, "colour_CIELAB": {"L*": 80, "a*": -2, "b*": 2, "C*": 3}, "sunlight_absorbed_by_an_opaque_piece_percent": 39, "daylight_through_a_10_nm_film_percent": 15, "width_of_hyperbolic_range_eV": 0.0, "absorption_of_a_small_sphere_in_water_um2_per_um3": {"400 to 700 nm": 9.9, "700 to 1350 nm": 4.9}, "mean_interband_ε2_from_800_to_2500_nm": 31}, "ground_state": {"method": "r²SCAN", "program": "dft", "energy_above_hull_meV_per_atom": 24, "magnetic_order": "none"}, "notes_on_the_results": {"notes": ["The free electrons' plasma energy is 5.83 eV (5.6 across c and 6.3 along c). The plasmon is given for light polarised along c, where the crystal conducts best. That polarisation's ε₁ first rises through zero at 1.64 eV, but with an ε₂ of 20 that is too damped to count as a plasmon. That polarisation has no plasmon up to 24 eV.", "For light polarised along c, the ε₂ of the transitions between bands is already over 1 at 0.3 eV, the lowest energy that is looked at, so no onset is given.", "At 633 nm, depending on the polarisation, it reflects 56% across c and 52% along c, a contrast of 4 points.", "The absorption of a small sphere of it in water has no strong, clear peak between 0.5 and 5 eV, but rises to 36 μm² per μm³ by 5 eV. The sphere's plasmon needs ε₁ near −3.5 and a small ε₂.", "From 3.04 eV to 4.28 eV, ε₁ is negative for one polarisation and positive for another, and that is the widest of several such stretches. But to count as hyperbolic it has to be larger in size than ε₂ in both, and no such range is 0.05 eV wide. Within that stretch it comes nearest at 3.32 eV, where ε is −4.6 + 21i across c and 9.0 + 22i along c.", "The remaining notes are on the crystal's structure and ground state.", "Learned potentials relaxed some other structures of this formula and put them higher, and DFT didn't calculate them, so one may still be lower."]}, "run_times": {"this_property": ["r²SCAN single point with independent-particle optics (6 atoms, 768 k-points, 44 empty bands): 8.9 min on 4 vCPUs (AMD EPYC)."]}}